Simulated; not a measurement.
{"formula": "CuFe2S3", "space_group": "Pnma", "property": "dielectric response", "method": {"name": "r²SCAN finite displacements for the vibrations and the Born charges, by forces and Berry phases, and HSE06 perturbation theory for the electronic permittivity, at 0 K, in its magnetic order", "program": "dft", "known_error": "In our tests of this method on magnetic insulators in which HSE06 gave a value, most of them with a U, the electronic permittivity was typically 5% from the measured one (12 crystals, whose mean errors reached 10%), and the static one typically 7% (15, many measured at room temperature, whose mean errors reached 21%)."}, "notes": ["Perturbation theory here doesn't take r²SCAN with spin, so the electronic permittivity is HSE06's, on the same structure.", "The indices and the reflectance, at normal incidence, hold well below the gap and above the vibrations, and the polarisability is by Clausius and Mossotti's relation. A single permittivity is a mean over directions, and the single index and the reflectance follow from the mean electronic permittivity. The principal indices are listed lowest first, and the birefringence is their spread.", "Tensors have x along a and y in the plane of a and b, and a Born tensor is that of the atom at its site's listed position, with a row for each direction of the field. An element's sites are numbered in the structure's order.", "The listed frequencies are harmonic, at Γ and transverse, with each degenerate set given once. Stability away from Γ wasn't calculated.", "The remaining notes are on the crystal's structure and ground state.", "r²SCAN's large moments can open a gap in a chalcogenide or pnictide of Fe, Co or Ni that is really a metal, as FeSe is, though a real gap may also be over twice as wide.", "r²SCAN can choose the wrong magnetic order, or give one to a crystal that really has none."], "caution": "Some of these results are doubtful; see the notes after them.", "structure": {"cell": {"a": 6.224, "b": 11.027, "c": 6.426}, "sites": [["Cu", "4c", 0.1194, 0.25, 0.0812], ["Fe", "8d", 0.1326, 0.0858, 0.5829], ["S", "4c", 0.2548, 0.25, 0.4103], ["S", "8d", 0.2357, 0.5857, 0.4104]], "relaxed_in": "r²SCAN", "starting_structure": "a measured one from the Crystallography Open Database"}, "values": {"static_permittivity": 12.6, "electronic_permittivity": 10.5, "ionic_permittivity": 2.03, "refractive_index": 3.25, "principal_refractive_indices": [3.027, 3.281, 3.417], "birefringence": 0.39, "reflectance_below_the_gap": 0.28, "electronic_polarisability_Å3_per_formula_unit": 20.0, "static_permittivity_tensor": [[12.0, 0, 0], [0, 13.6, 0], [0, 0, 12.1]], "electronic_permittivity_tensor": [[10.8, 0, 0], [0, 11.7, 0], [0, 0, 9.16]], "born_charges_e": [{"site": "Cu", "mean": 0.61, "tensor": [[0.61, 0, 0.06], [0, 0.63, 0], [-0.05, 0, 0.58]]}, {"site": "Fe", "mean": 2.06, "tensor": [[1.6, 0.02, 0.27], [0.06, 1.98, -0.6], [-0.05, -0.63, 2.61]]}, {"site": "S1", "mean": -1.75, "tensor": [[-0.91, 0, 0.41], [0, -2.99, 0], [0.79, 0, -1.36]]}, {"site": "S2", "mean": -1.49, "tensor": [[-1.45, -0.42, 1.06], [-0.55, -0.81, 0.25], [0.94, 0.24, -2.23]]}], "infrared_active_frequencies_cm-1": [64, 84, 84, 99, 103, 109, 137, 160, 177, 178, 188, 248, 255, 261, 283, 289, 298, 308, 311, 331, 337, 357, 377, 383, 383], "permittivity_that_each_adds": [0.0, 0.01, 0.0, 0.0, 0.01, 0.0, 0.0, 0.0, 0.01, 0.01, 0.0, 0.01, 0.01, 0.0, 0.08, 0.12, 0.2, 0.39, 0.0, 0.15, 0.06, 0.39, 0.05, 0.28, 0.25], "other_optical_frequencies_cm-1": [62, 67, 71, 74, 75, 76, 91, 95, 101, 105, 106, 112, 117, 126, 130, 131, 140, 163, 176, 190, 191, 205, 245, 266, 280, 284, 285, 291, 294, 300, 304, 305, 315, 319, 335, 336, 343, 350, 373, 375, 376, 381, 395, 398], "highest_polar_longitudinal_frequency_cm-1": 407}, "ground_state": {"method": "r²SCAN", "program": "dft", "energy_above_hull_meV_per_atom": 0, "magnetic_order": "antiferromagnetic"}, "notes_on_the_results": {"notes": ["Of the 2.03 that the ions add to the mean permittivity, 0.39 comes from the vibration at 308 cm⁻¹ (kinetic energy 67% S and 33% Fe), 0.39 from that at 357 cm⁻¹ (74% S and 26% Fe) and 0.28 from that at 383 cm⁻¹ (76% S and 24% Fe). The lowest vibration that adds 0.1 or more is at 289 cm⁻¹ (82% S and 11% Cu), and adds 0.12. The polar vibrations' mean frequency, weighted by what each adds and taken over inverse squares, is 333 cm⁻¹. That leaves out those under 283 cm⁻¹, which together add only 0.06.", "The lowest optical vibration's kinetic energy is 43% Cu, 35% S and 23% Fe, and the highest one's 76% S and 24% Fe.", "Where the gap without exact exchange is narrow or closed, as it is here, HSE06's electronic permittivity can be far off.", "Whether it has a gap depends on its magnetic state, since it is a metal in at least one other that was tried.", "The structure's symmetry forbids piezoelectricity.", "For comparison, the crystal was relaxed again and calculated wholly in PBEsol, with a U of 3.5 eV on Fe. Its volume there is the same. Its gap on the k-mesh is then 0.72 eV. That gives a mean electronic permittivity of 16.64 and a static one of 21.7, with the lowest vibration at 57 cm⁻¹. That relaxation, and any run in PBEsol with phonons or Berry phases, count in this record's times, but not in its values."]}, "run_times": {"this_property": ["r²SCAN finite-difference Γ-point phonons with their ground state (24 atoms, 75 k-points, spin-polarised): 26 min on 16 vCPUs (Intel Xeon).", "r²SCAN single point with Berry-phase polarisation, 21 runs (24 atoms, 144 k-points, spin-polarised): 74 s to 3.3 min each on 16 vCPUs, summing to 45 min.", "HSE06 single point (24 atoms, 18 k-points, spin-polarised): 1.7 min on 16 vCPUs (Intel Xeon).", "HSE06 DFPT permittivity and Born charges with their ground state (24 atoms, 18 k-points, further k-points of its own for the field's response, spin-polarised): 27 min on 32 vCPUs (Intel Xeon).", "PBEsol+U single point (24 atoms, 24 k-points, spin-polarised): 35 s on 4 vCPUs (AMD EPYC).", "PBEsol+U single point, 2 runs (24 atoms, spin-polarised): 24 s (90 k-points) and 33 s (128 k-points) on 16 vCPUs (AMD EPYC).", "PBEsol+U relaxation (24 atoms, 48 k-points, spin-polarised, 5 steps): 29 s on 16 vCPUs (AMD EPYC).", "PBEsol+U single point with band energies, 3 runs (24 atoms, 90 k-points, spin-polarised): from 45 s (bands at 50 k-points) to 68 s (bands at 118 k-points) on 16 vCPUs (AMD EPYC), summing to 2.6 min.", "PBEsol+U DFPT Γ-point phonons, permittivity and Born charges with their ground state (24 atoms, 75 k-points, further k-points of its own for the field's response, spin-polarised): 27 min on 16 vCPUs (Intel Xeon).", "Together these used 42 vCPU-hours."]}}